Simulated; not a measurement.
{"material": "GaN with Sc on 16.7% of the cation sites, stress-free", "series": ["GaN with n Sc on cation sites, in a cell of 48 formula units, stress-free: the number n changes", "GaN with 8 X on cation sites, in a cell of 48 formula units, stress-free: the element X changes", "GaN with 8 Sc on cation sites, in a cell of 48 formula units, stress-free: the dopants' arrangement changes"], "method": "Plane-wave PAW DFT in our DFT code, with static nuclei, in a neutral periodic cell of 48 formula units, Ga40Sc8N48. Structures were searched with the learned potential PET-MAD, which also proposed the steps, and relaxed on r²SCAN+rVV10's forces at the k-point (¼, ¼, ¼). Values in r²SCAN, PBEsol and LDA are each relaxed again in that functional, on its own lattice, and HSE06's are single points on the r²SCAN+rVV10 structures. Energies, gaps and charges are taken on four k-points that include Γ, after a search for lower electronic states, which also tries spin in the main method, and in the others if the gap is narrow. A gap is between the last filled and the first empty level there, a defect's included. The smooth cutoff is centred at 570 eV, or 510 eV in HSE06. The cell's size and c/a are free, and it keeps its hexagonal shape. The cations are in one fixed quasi-random arrangement. Coordinations are Hoppe's effective ones, with their weighted bond lengths. The dopants' and vacancies' sites aren't searched again in the reversed state, so it can differ in energy. Uniform reversal is a climbing elastic band on which the columns of atoms along c are held in step. The atoms are otherwise free. A barrier is its top over the starting state. That top wasn't tested for a second unstable direction, so a lower way may lie beside it. The polarisation is half the charge that a reversal moves along c, by Berry phases. Those phases, and the images' and the reversed state's energies, are at (¼, ¼, ¼). The steepest slope is the field along c at which the band's own path would run downhill throughout. Nothing is relaxed in a field, so it only estimates the intrinsic coercive field. Real films switch by nuclei and moving walls, at lower fields. The free path holds no atoms, and its barrier depends on the cell's size. It was searched with PET-MAD, on which its way between the saddles rests. The other methods have only the saddle that is highest in the main one.", "known_errors": ["The checks against measurements give mean differences, for r²SCAN+rVV10 unless another method is named. Our marks were set beforehand. A value's is in brackets, and changes between compositions or stresses have to be within 50% of their size, with 80% going the right way.", "The polarisation, against the remanent one of AlScN, AlBN, AlYN, AlGdN, GaScN and ZnMgO films: 7% off on 15 values (mark 10%); the changes are 37% off; 6 of 6 go the right way. This met our marks.", "The steepest slope of a uniform reversal's energy against its polarisation, in stress-free cells, against alloy films' coercive fields: 4.0 times as large on 9 values (mark 50%). This missed our marks. In clamped AlScN it's 6 times. Films switch by nuclei and moving walls.", "That slope's relative changes, against those of coercive fields: the changes are 39% off; 12 of 14 go the right way. This met our marks.", "Barriers have no measured values. Other dopants weren't checked, nor the effects of vacancies.", "VASP's r²SCAN+rVV10 differs by 1% on 6 barriers (of 228 meV per formula unit on average).", "In undoped crystals, on 24 barriers (of 409 meV per formula unit on average), the differences from the RPA are 3% for r²SCAN+rVV10, 4% for r²SCAN, 8% for PBEsol, 4% for LDA and 2% for HSE06.", "The free path is searched twice, the second time harder, and the lower sound one is kept. ", "Our DFT code warns that the Berry phases' mesh is coarse, but 2×2×4 k-points changed 7 polarisations by 0.2% at most.", "Another quasi-random arrangement of the dopants changed 12 uniform barriers by 4% on average, and 19 meV per formula unit at most."], "starting_state": {"r²SCAN+rVV10": {"a_A": 3.235, "c_A": 5.196, "c_over_a": 1.606, "mean_u": 0.3805, "least_and_most_buckling_of_a_column_A": [0.48, 0.66], "volume_per_cation_site_A3": 23.54, "by_element": {"Ga": {"coordination": 4.0, "bond_A": 1.952, "bader_charge_e": 1.65}, "Sc": {"coordination": 4.0, "bond_A": 2.069, "bader_charge_e": 1.9}, "N": {"coordination": 3.9, "bond_A": 1.966, "bader_charge_e": -1.7}}}, "gap_eV": {"r²SCAN+rVV10": 2.71, "HSE06": 3.56}}, "uniform_reversal": {"by the layered hexagonal structure": {"motion": "Each buckled layer flattens, and buckles the other way.", "barrier_meV_per_formula_unit": {"r²SCAN+rVV10": 335.9, "r²SCAN": 345.3, "PBEsol": 315.3, "LDA": 323.5, "HSE06": 342.0}, "polarisation_uC_per_cm2": {"r²SCAN+rVV10": 126.2, "r²SCAN": 125.7, "PBEsol": 126.1, "LDA": 128.5}, "steepest_slope_as_a_field_there_and_back_MV_per_cm": {"r²SCAN+rVV10": [30.7, 30.7], "r²SCAN": [30.9, 30.9], "PBEsol": [28.9, 28.9], "LDA": [29.8, 29.9]}, "reversed_state's_energy_meV_per_formula_unit": {"r²SCAN+rVV10": 0.3, "r²SCAN": 0.3, "PBEsol": 0.2, "LDA": 0.3}, "r²SCAN+rVV10": {"anions'_mean_travel_against_the_cations_A": 1.242, "effective_charge_of_an_anion_over_that_travel_e": -2.99, "images": {"charge_switched_uC_per_cm2": [0.0, 6.5, 16.3, 31.6, 55.2, 87.1, 126.3, 164.9, 196.9, 220.6, 235.9, 245.8, 252.3], "energy_meV_per_formula_unit": [0.0, 14.5, 56.8, 124.1, 211.4, 296.3, 336.2, 297.4, 212.7, 125.0, 57.4, 14.9, 0.3], "largest_force_left_eV_per_A": 0.03}}, "top": {"r²SCAN+rVV10": {"a_A": 3.377, "c_A": 4.607, "c_over_a": 1.364, "mean_u": 0.5001, "least_and_most_buckling_of_a_column_A": [0.0, 0.0], "volume_per_cation_site_A3": 22.75, "by_element": {"Ga": {"coordination": 3.8, "bond_A": 1.968, "bader_charge_e": 1.69}, "Sc": {"coordination": 4.6, "bond_A": 2.112, "bader_charge_e": 1.9}, "N": {"coordination": 3.8, "bond_A": 1.989, "bader_charge_e": -1.73}}}, "gap_eV": {"r²SCAN+rVV10": 1.97, "HSE06": 2.77}}}}, "lowest_free_path_found": {"search": "PET-MAD relaxed 10 paths, towards 1 reversed state. The one that was kept, by its r²SCAN+rVV10 top, began as the route by the layered hexagonal structure, taken by single columns. It has 21 high summits in PET-MAD, of which r²SCAN+rVV10 refined 1.", "barrier_meV_per_formula_unit": {"r²SCAN+rVV10": 103.2, "r²SCAN": 97.8, "PBEsol": 96.2, "LDA": 102.6, "HSE06": 94.6}, "r²SCAN+rVV10": {"barrier_eV_per_cell": 4.95, "barrier_over_the_lowest_uniform_one": 0.31, "columns_at_the_top": {"under a fifth of the way": 14, "on their way": 1, "over four fifths of the way": 9}}, "top": {"r²SCAN+rVV10": {"a_A": 3.252, "c_A": 5.254, "c_over_a": 1.616, "mean_u": 0.4758, "least_and_most_buckling_of_a_column_A": [-0.69, 0.68], "volume_per_cation_site_A3": 24.06, "by_element": {"Ga": {"coordination": 3.9, "bond_A": 1.947, "bader_charge_e": 1.66}, "Sc": {"coordination": 4.0, "bond_A": 2.069, "bader_charge_e": 1.9}, "N": {"coordination": 3.9, "bond_A": 1.962, "bader_charge_e": -1.7}}}, "gap_eV": {"r²SCAN+rVV10": 2.39, "HSE06": 3.22}}}, "changes": {"from": "GaN, stress-free", "the barrier to uniform reversal by the layered hexagonal structure, in meV per formula unit": {"r²SCAN+rVV10": -154.3, "r²SCAN": -150.1, "PBEsol": -152.8, "LDA": -163.5, "HSE06": -147.7, "methods_agree_on_the_sign": "yes"}, "the barrier on the lowest free path found, in meV per formula unit": {"r²SCAN+rVV10": -23.0, "r²SCAN": -22.2, "PBEsol": -22.3, "LDA": -24.0, "HSE06": -21.8, "methods_agree_on_the_sign": "yes"}, "the polarisation that reverses by the layered hexagonal structure, in μC/cm²": {"r²SCAN+rVV10": -8.0, "r²SCAN": -7.8, "PBEsol": -7.6, "LDA": -8.1, "methods_agree_on_the_sign": "yes"}}, "r²SCAN+rVV10_structure_at_the_top_by_the_layered_hexagonal_structure": {"cell_A": [[10.13, 0.0, 0.0], [0.0, 11.697, 0.0], [0.0, 0.0, 9.214]], "fractional_positions": {"Ga": "0.0024 0.0007 0.9689; 0.1655 0.2487 0.9683; 0.9995 0.1642 0.2186; 0.1661 0.4128 0.2209; 0.9948 0.0000 0.4711; 0.1602 0.2483 0.4716; 0.9971 0.1675 0.7215; 0.1614 0.4130 0.7179; 0.0035 0.5010 0.9719; 0.1644 0.7533 0.9678; 0.0047 0.6707 0.2196; 0.1636 0.9210 0.2211; 0.9965 0.5003 0.4682; 0.1617 0.7521 0.4716; 0.9979 0.6665 0.7204; 0.1610 0.9198 0.7185; 0.3296 0.0000 0.9686; 0.4983 0.2494 0.9681; 0.3309 0.1683 0.2207; 0.4975 0.4085 0.2211; 0.5038 0.2471 0.4735; 0.3309 0.1643 0.7199; 0.3310 0.4967 0.9682; 0.4992 0.7507 0.9691; 0.4989 0.9230 0.2197; 0.5042 0.7521 0.4710; 0.5035 0.9189 0.7201; 0.8342 0.2529 0.9700; 0.6667 0.1642 0.2188; 0.6720 0.9985 0.4702; 0.8326 0.2488 0.4702; 0.6697 0.1644 0.7220; 0.8370 0.4191 0.7217; 0.6666 0.5007 0.9719; 0.8389 0.7483 0.9722; 0.8379 0.9181 0.2173; 0.6693 0.4993 0.4697; 0.8356 0.7506 0.4680; 0.6740 0.6704 0.7215; 0.8362 0.9155 0.7228", "Sc": "0.3326 0.0008 0.4715; 0.5052 0.4127 0.7222; 0.3310 0.6685 0.2183; 0.3300 0.4938 0.4693; 0.3319 0.6703 0.7205; 0.6680 0.9998 0.9701; 0.8349 0.4147 0.2189; 0.6672 0.6694 0.2192", "N": "0.0005 0.0024 0.2182; 0.1633 0.2477 0.2167; 0.9972 0.1644 0.4731; 0.1519 0.4101 0.4696; 0.9972 0.0028 0.7220; 0.1645 0.2474 0.7232; 0.9979 0.1671 0.9671; 0.1668 0.4147 0.9696; 0.0105 0.5069 0.2180; 0.1609 0.7592 0.2167; 0.9998 0.6650 0.4721; 0.1549 0.9148 0.4708; 0.0006 0.5005 0.7221; 0.1563 0.7566 0.7228; 0.0024 0.6656 0.9679; 0.1665 0.9188 0.9690; 0.3312 0.0029 0.2230; 0.4996 0.2448 0.2192; 0.3313 0.1774 0.4708; 0.5111 0.4110 0.4763; 0.3314 0.9980 0.7172; 0.5005 0.2369 0.7223; 0.3321 0.1657 0.9698; 0.4980 0.4165 0.9666; 0.3334 0.4889 0.2254; 0.4986 0.7625 0.2183; 0.3326 0.6743 0.4701; 0.5108 0.9153 0.4728; 0.3248 0.4945 0.7124; 0.5117 0.7545 0.7219; 0.3319 0.6640 0.9691; 0.4899 0.9146 0.9671; 0.6682 0.9993 0.2169; 0.8336 0.2402 0.2222; 0.6681 0.1633 0.4707; 0.8330 0.4163 0.4679; 0.6716 0.9996 0.7235; 0.8323 0.2531 0.7181; 0.6678 0.1761 0.9702; 0.8360 0.4186 0.9728; 0.6550 0.4939 0.2161; 0.8439 0.7547 0.2225; 0.6686 0.6653 0.4683; 0.8336 0.9158 0.4688; 0.6784 0.5070 0.7254; 0.8363 0.7519 0.7178; 0.6686 0.6687 0.9724; 0.8439 0.9113 0.9714"}}, "run_times": ["one route's r²SCAN+rVV10 relaxations and elastic bands in our DFT code, with starts and steps from PET-MAD (96 atoms): 685 s on 4 vCPUs (AMD EPYC).", "a search for paths with PET-MAD, and its r²SCAN+rVV10 saddles in our DFT code (96 atoms): 2,850 s on 8 vCPUs (AMD EPYC).", "a search for paths with PET-MAD, and its r²SCAN+rVV10 saddles in our DFT code (96 atoms): 4,938 s on 16 vCPUs (AMD EPYC).", "r²SCAN+rVV10 single points in our DFT code, with a search for lower electronic states and Bader charges (96 atoms): 745 s on 8 vCPUs (AMD EPYC).", "the phases, bands and saddle relaxed again in r²SCAN, in our DFT code, with steps from PET-MAD (96 atoms): 582 s on 4 vCPUs (AMD EPYC).", "r²SCAN single points in our DFT code, with a search for lower electronic states (96 atoms): 273 s on 8 vCPUs (AMD EPYC).", "the phases, bands and saddle relaxed again in PBEsol, in our DFT code, with steps from PET-MAD (96 atoms): 397 s on 4 vCPUs (AMD EPYC).", "PBEsol single points in our DFT code, with a search for lower electronic states (96 atoms): 68 s on 8 vCPUs (AMD EPYC).", "the phases, bands and saddle relaxed again in LDA, in our DFT code, with steps from PET-MAD (96 atoms): 387 s on 4 vCPUs (AMD EPYC).", "LDA single points in our DFT code, with a search for lower electronic states (96 atoms): 64 s on 8 vCPUs (AMD EPYC).", "HSE06 single points in our DFT code, with a search for lower electronic states (96 atoms): 53 s on one H200.", "r²SCAN+rVV10 single points in our DFT code, with a search for lower electronic states and Berry phases (96 atoms): 410 s on 8 vCPUs (AMD EPYC).", "r²SCAN single points in our DFT code, with a search for lower electronic states and Berry phases (96 atoms): 360 s on 8 vCPUs (AMD EPYC).", "PBEsol single points in our DFT code, with a search for lower electronic states and Berry phases (96 atoms): 104 s on 8 vCPUs (AMD EPYC).", "LDA single points in our DFT code, with a search for lower electronic states and Berry phases (96 atoms): 111 s on 8 vCPUs (AMD EPYC)."]}